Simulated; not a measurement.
{"series": "Capture at the levels of P_O in monoclinic HfO₂", "what_changes": "the charge", "about": "These values are gathered from the members' own records, and the series may have further members that aren't given here. A pair of members is compared in the methods that have both. The methods disagree on it if two put it in opposite orders, each by more than any stated margin, and it's otherwise too close to tell if one is within that margin. Signs are counted likewise. A percentage is null where the mean size is within the margin. Agreement between methods doesn't show that they're right.", "quantities": [{"quantity": "the level above the valence band, in eV", "methods_and_checks": ["DFT, in supercells of 120 to 224 sites, with the screened hybrid HSE06, r²SCAN with 1/ε∞ of exact exchange (DD-r²SCAN), the middle-range hybrid HISS and plain r²SCAN. Each has its own band edges and its own curves, along the line between the two charges' minima. A small v is a vacancy. HSE06's levels passed their lab check, missing 55 measured ones, mostly in Si, Ge and GaN, by 0.13 eV on average (10% of the gap), while HISS's and r²SCAN's failed it. HSE06's differences within a host missed by 0.14 eV, nearly their own mean size, its only three in oxides were about 0.4 eV too shallow, and no gate oxide or silicon nitride was checked."], "members": [{"member": "(+7/+6)", "note": "It lies on site 2 of O's 2 kinds (3 Hf at a mean 2.08 Å in the crystal). +6 is never the stable charge. Its own record has further notes. In P_O(+7), P has left its site. In P_O(+6), P has left its site.", "HSE06": 2.89, "DD-r²SCAN": 3.3, "HISS": 3.49, "r²SCAN": 2.03}, {"member": "(+4/+3)", "note": "It lies on site 1 of O's 2 kinds (4 Hf at a mean 2.20 Å in the crystal). +4 is never the stable charge. Its own record has further notes. In P_O(+4), P has left its site. In P_O(+3), P has left its site.", "HSE06": 1.71, "DD-r²SCAN": 2.19, "HISS": 2.24, "r²SCAN": 1.03}, {"member": "(+2/+1)", "note": "It lies on site 2 of O's 2 kinds (3 Hf at a mean 2.08 Å in the crystal). +2 is never the stable charge. Its own record has further notes. In P_O(+2), P has left its site. In P_O(+1), P has left its site.", "HSE06": 2.65, "DD-r²SCAN": 3.12, "HISS": 3.21, "r²SCAN": 1.94}, {"member": "(+1/0)", "note": "It lies on site 2 of O's 2 kinds (3 Hf at a mean 2.08 Å in the crystal). 0 is never the stable charge. Its own record has further notes. In P_O(+1), P has left its site.", "HSE06": 3.72, "DD-r²SCAN": 4.08, "HISS": 4.33, "r²SCAN": 2.79}, {"member": "(0/-1)", "note": "It lies on site 2 of O's 2 kinds (3 Hf at a mean 2.08 Å in the crystal). 0 is never the stable charge.", "HSE06": 3.26, "DD-r²SCAN": 3.75, "HISS": 3.88, "r²SCAN": 2.55}], "agreement": {"margin": 0.03, "all methods": {"on_each_member's_sign": {"agree": 5, "disagree": 0}, "on_each_pair's_order": {"agree": 10, "disagree": 0}}, "DD-r²SCAN against HSE06": {"on_each_member's_sign": {"agree": 5, "disagree": 0}, "on_each_pair's_order": {"agree": 10, "disagree": 0}, "mean_difference": 0.442, "mean_absolute_difference_as_percent_of_the_mean_size": 15.5, "mean_absolute_difference_in_changes_between_members_as_percent_of_their_mean_size": 7.1}, "HISS against HSE06": {"on_each_member's_sign": {"agree": 5, "disagree": 0}, "on_each_pair's_order": {"agree": 10, "disagree": 0}, "mean_difference": 0.584, "mean_absolute_difference_as_percent_of_the_mean_size": 20.5, "mean_absolute_difference_in_changes_between_members_as_percent_of_their_mean_size": 5.0}, "r²SCAN against HSE06": {"on_each_member's_sign": {"agree": 5, "disagree": 0}, "on_each_pair's_order": {"agree": 10, "disagree": 0}, "mean_difference": -0.778, "mean_absolute_difference_as_percent_of_the_mean_size": 27.3, "mean_absolute_difference_in_changes_between_members_as_percent_of_their_mean_size": 14.0}}}, {"quantity": "the mean of the two charges' relaxation energies, in eV", "methods_and_checks": ["DFT, in supercells of 120 to 224 sites, with the screened hybrid HSE06, r²SCAN with 1/ε∞ of exact exchange (DD-r²SCAN), the middle-range hybrid HISS and plain r²SCAN. Each has its own band edges and its own curves, along the line between the two charges' minima. A small v is a vacancy. These missed their lab check: 20 in HSE06, mostly in GaN, were too large by 0.17 eV on average (53% of their mean), as an offset and not a factor, though changes within a host were good to 28%."], "members": [{"member": "(+7/+6)", "note": "It lies on site 2 of O's 2 kinds (3 Hf at a mean 2.08 Å in the crystal). +6 is never the stable charge. Its own record has further notes. In P_O(+7), P has left its site. In P_O(+6), P has left its site.", "HSE06": 1.95, "DD-r²SCAN": 2.03, "HISS": 2.09, "r²SCAN": 1.87}, {"member": "(+4/+3)", "note": "It lies on site 1 of O's 2 kinds (4 Hf at a mean 2.20 Å in the crystal). +4 is never the stable charge. Its own record has further notes. In P_O(+4), P has left its site. In P_O(+3), P has left its site.", "HSE06": 0.96, "DD-r²SCAN": 0.99, "HISS": 1.04, "r²SCAN": 0.88}, {"member": "(+2/+1)", "note": "It lies on site 2 of O's 2 kinds (3 Hf at a mean 2.08 Å in the crystal). +2 is never the stable charge. Its own record has further notes. In P_O(+2), P has left its site. In P_O(+1), P has left its site.", "HSE06": 0.98, "DD-r²SCAN": 1.01, "HISS": 1.04, "r²SCAN": 0.92}, {"member": "(+1/0)", "note": "It lies on site 2 of O's 2 kinds (3 Hf at a mean 2.08 Å in the crystal). 0 is never the stable charge. Its own record has further notes. In P_O(+1), P has left its site.", "HSE06": 1.97, "DD-r²SCAN": 2.09, "HISS": 2.17, "r²SCAN": 1.84}, {"member": "(0/-1)", "note": "It lies on site 2 of O's 2 kinds (3 Hf at a mean 2.08 Å in the crystal). 0 is never the stable charge.", "HSE06": 0.95, "DD-r²SCAN": 0.97, "HISS": 1.01, "r²SCAN": 0.89}], "agreement": {"margin": 0.03, "all methods": {"on_each_member's_sign": {"agree": 5, "disagree": 0}, "on_each_pair's_order": {"disagree": 0}}, "DD-r²SCAN against HSE06": {"on_each_member's_sign": {"agree": 5, "disagree": 0}, "on_each_pair's_order": {"disagree": 0}, "mean_difference": 0.056, "mean_absolute_difference_as_percent_of_the_mean_size": 4.1, "mean_absolute_difference_in_changes_between_members_as_percent_of_their_mean_size": 8.3}, "HISS against HSE06": {"on_each_member's_sign": {"agree": 5, "disagree": 0}, "on_each_pair's_order": {"disagree": 0}, "mean_difference": 0.108, "mean_absolute_difference_as_percent_of_the_mean_size": 7.9, "mean_absolute_difference_in_changes_between_members_as_percent_of_their_mean_size": 11.9}, "r²SCAN against HSE06": {"on_each_member's_sign": {"agree": 5, "disagree": 0}, "on_each_pair's_order": {"disagree": 0}, "mean_difference": -0.082, "mean_absolute_difference_in_changes_between_members_as_percent_of_their_mean_size": 5.3}}}, {"quantity": "the classical barrier to capturing an electron, in eV, where the level is in the gap and the curves give one under 2.5", "methods_and_checks": ["DFT, in supercells of 120 to 224 sites, with the screened hybrid HSE06, r²SCAN with 1/ε∞ of exact exchange (DD-r²SCAN), the middle-range hybrid HISS and plain r²SCAN. Each has its own band edges and its own curves, along the line between the two charges' minima. A small v is a vacancy. These missed their lab check: half of 16 in HSE06 were 0.12 to 2.3 eV where the measured activation energy is under 0.09, so a high one doesn't show that the real capture is slow."], "members": [{"member": "(+7/+6)", "note": "It lies on site 2 of O's 2 kinds (3 Hf at a mean 2.08 Å in the crystal). +6 is never the stable charge. Its own record has further notes. In P_O(+7), P has left its site. In P_O(+6), P has left its site. HSE06's is not found, as the level stops moving."}, {"member": "(+4/+3)", "note": "It lies on site 1 of O's 2 kinds (4 Hf at a mean 2.20 Å in the crystal). +4 is never the stable charge. Its own record has further notes. In P_O(+4), P has left its site. In P_O(+3), P has left its site. HSE06's is over 2.5."}, {"member": "(+2/+1)", "note": "It lies on site 2 of O's 2 kinds (3 Hf at a mean 2.08 Å in the crystal). +2 is never the stable charge. Its own record has further notes. In P_O(+2), P has left its site. In P_O(+1), P has left its site."}, {"member": "(+1/0)", "note": "It lies on site 2 of O's 2 kinds (3 Hf at a mean 2.08 Å in the crystal). 0 is never the stable charge. Its own record has further notes. In P_O(+1), P has left its site. HSE06's, HISS's and r²SCAN's rest on an extended curve.", "HSE06": 0.0, "HISS": 0.01, "r²SCAN": 0.0}, {"member": "(0/-1)", "note": "It lies on site 2 of O's 2 kinds (3 Hf at a mean 2.08 Å in the crystal). 0 is never the stable charge."}]}, {"quantity": "the classical barrier to capturing a hole, in eV, where the level is in the gap and the curves give one under 2.5", "methods_and_checks": ["DFT, in supercells of 120 to 224 sites, with the screened hybrid HSE06, r²SCAN with 1/ε∞ of exact exchange (DD-r²SCAN), the middle-range hybrid HISS and plain r²SCAN. Each has its own band edges and its own curves, along the line between the two charges' minima. A small v is a vacancy. These missed their lab check: half of 16 in HSE06 were 0.12 to 2.3 eV where the measured activation energy is under 0.09, so a high one doesn't show that the real capture is slow."], "members": [{"member": "(+7/+6)", "note": "It lies on site 2 of O's 2 kinds (3 Hf at a mean 2.08 Å in the crystal). +6 is never the stable charge. Its own record has further notes. In P_O(+7), P has left its site. In P_O(+6), P has left its site.", "HSE06": 0.03, "r²SCAN": 0.01}, {"member": "(+4/+3)", "note": "It lies on site 1 of O's 2 kinds (4 Hf at a mean 2.20 Å in the crystal). +4 is never the stable charge. Its own record has further notes. In P_O(+4), P has left its site. In P_O(+3), P has left its site.", "r²SCAN": 0.01}, {"member": "(+2/+1)", "note": "It lies on site 2 of O's 2 kinds (3 Hf at a mean 2.08 Å in the crystal). +2 is never the stable charge. Its own record has further notes. In P_O(+2), P has left its site. In P_O(+1), P has left its site. DD-r²SCAN's and HISS's rest on an extended curve."}, {"member": "(+1/0)", "note": "It lies on site 2 of O's 2 kinds (3 Hf at a mean 2.08 Å in the crystal). 0 is never the stable charge. Its own record has further notes. In P_O(+1), P has left its site. HSE06's is not found, as the level stops moving."}, {"member": "(0/-1)", "note": "It lies on site 2 of O's 2 kinds (3 Hf at a mean 2.08 Å in the crystal). 0 is never the stable charge. HSE06's rests on an extended curve."}]}]}